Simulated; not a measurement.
{"material": "amorphous Ge₃₃As₁₇Te₅₀", "nominal_atomic_percent": {"As": 17.0, "Ge": 33.0, "Te": 50.0}, "how_its_cells_were_made": "A learned potential (a NEP) cooled 6 melts of about 100 atoms (starting temperature 1200 K) at 0.7 K/ps, under 0.3 GPa, and another, PET-MAD, annealed them. VASP, in r²SCAN+rVV10 without spin, then relaxed each glass's atoms and volume at 0 K. The melts were cooled under a load, which was chosen to bring six trial glasses near their measured densities. So fast a quench leaves more disorder than a real glass has, and the composition may really crystallise or unmix.", "cell": "Number 3 of 6. One cell's values scatter about the glass's.", "atoms_in_the_cell": {"As": 16, "Ge": 32, "Te": 48}, "structure": {"method": "A learned potential's quench, last relaxed in r²SCAN+rVV10 by our DFT code.", "cubic_cell_side_angstrom": 14.585, "positions_angstrom": {"As": [[9.84, 2.56, 8.5], [3.62, 10.56, 13.47], [10.73, 4.14, 6.79], [0.04, 2.53, 10.0], [14.5, 13.32, 9.17], [0.85, 6.54, 12.5], [4.07, 7.03, 0.63], [10.89, 2.48, 4.99], [4.63, 9.98, 4.72], [6.93, 6.13, 13.84], [7.44, 4.83, 4.17], [12.95, 13.46, 5.41], [7.68, 11.76, 12.69], [10.78, 13.5, 6.69], [8.71, 11.41, 0.4], [5.76, 14.52, 10.32]], "Ge": [[3.82, 0.52, 5.33], [3.46, 6.37, 4.93], [6.05, 10.03, 13.27], [0.67, 8.4, 7.0], [1.04, 12.4, 11.2], [10.61, 4.05, 0.19], [14.29, 6.86, 4.07], [6.58, 7.87, 12.18], [8.47, 7.34, 0.71], [8.24, 10.34, 7.01], [13.48, 11.22, 8.32], [5.49, 12.73, 7.74], [5.97, 3.23, 0.04], [8.76, 2.78, 3.8], [11.97, 12.48, 3.33], [7.9, 1.57, 7.33], [6.32, 13.54, 13.71], [4.13, 9.64, 7.1], [3.88, 13.02, 13.62], [12.93, 3.77, 11.43], [2.84, 2.79, 1.13], [11.63, 9.26, 5.48], [4.45, 2.07, 9.7], [2.08, 3.28, 6.84], [11.56, 0.76, 8.23], [10.12, 6.66, 11.91], [5.95, 3.02, 7.94], [8.56, 5.34, 6.38], [1.81, 7.33, 1.53], [3.2, 5.98, 13.12], [13.84, 1.29, 3.88], [0.22, 12.85, 0.68]], "Te": [[5.1, 1.42, 1.85], [12.44, 14.3, 10.49], [11.17, 2.27, 12.65], [4.58, 4.82, 1.96], [7.7, 0.65, 4.88], [2.57, 14.4, 11.83], [13.81, 11.98, 13.01], [0.77, 5.11, 2.45], [12.52, 3.63, 3.32], [9.34, 7.86, 6.56], [7.91, 13.98, 8.8], [6.98, 9.54, 1.23], [8.54, 8.17, 10.49], [11.11, 14.29, 1.63], [4.65, 3.73, 5.76], [3.11, 7.29, 7.57], [8.7, 4.58, 12.7], [1.54, 4.58, 9.54], [2.81, 0.86, 7.93], [2.67, 13.62, 1.3], [6.1, 10.2, 8.78], [11.92, 5.89, 10.22], [2.56, 10.21, 11.06], [6.53, 11.74, 5.28], [14.22, 4.49, 13.57], [1.71, 8.65, 3.83], [3.59, 3.42, 13.04], [12.24, 8.09, 3.12], [2.51, 12.68, 5.0], [13.65, 0.64, 1.09], [9.35, 6.18, 2.87], [4.47, 6.94, 11.0], [8.75, 2.35, 1.24], [2.6, 11.7, 7.61], [14.11, 6.05, 6.5], [7.18, 13.29, 1.55], [1.83, 2.05, 4.14], [10.87, 11.45, 8.31], [0.39, 8.45, 14.28], [13.99, 11.02, 5.75], [13.62, 2.24, 7.53], [10.01, 10.92, 3.96], [5.82, 7.65, 4.58], [13.7, 10.95, 2.08], [14.26, 9.01, 9.42], [7.11, 5.26, 8.55], [10.74, 7.96, 14.13], [6.92, 1.12, 12.39]]}}, "density": {"method": "The volume that VASP's r²SCAN+rVV10 gave after the learned potential's quench.", "known_error": "It was about 4% under the measured density in 32 chalcogenide glasses and films.", "g_per_cm3": 5.16}, "thermal_conductivity": {"method": "Calculated by the harmonic theory of Allen and Feldman, in r²SCAN+rVV10 without spin, by our plane-wave PAW DFT code. That relaxed the cell's atoms again at its volume, to 0.003 eV/Å, and found its force constants by perturbation theory, at 300 eV and Γ. They were interpolated to 4×4×4 wavevectors, with the long-ranged forces of the Born charges. A mode's diffusivity sums its couplings to the others by the heat flux, and we gave that sum's delta function a Gaussian's standard deviation of 0.35 meV, which is four spacings of the lower half of the modes. The modes have Bose–Einstein statistics, and the structure is frozen at every temperature. Anharmonicity, the long free paths of sound waves, any electrons' heat and a film's interfaces are left out.", "known_error": "It usually reads low, and it failed its check on changes. For about 35 chalcogenide glasses and films at room temperature, it gave a median of about 0.75 of the measured value, and 0.6 to 1.15 for eight in ten. Most bulk selenides read about 0.7, as did Ge₂Sb₂Te₅, the best-measured film, while one laboratory's films and two Te-rich glasses mostly read high. It followed the changes among bulk Ge–Ga–Se glasses, but among like tellurides it did worse than assuming none. Other temperatures are unchecked, and many such glasses soften or crystallise below 600 K.", "at_300_k_w_per_m_k": 0.13, "along_x_y_and_z_at_300_k_w_per_m_k": [0.138, 0.138, 0.115], "by_temperature_w_per_m_k": {"100 K": 0.121, "150 K": 0.126, "200 K": 0.129, "250 K": 0.13, "300 K": 0.13, "400 K": 0.131, "500 K": 0.131, "600 K": 0.131}}, "dielectric_response": {"method": "Perturbation theory in r²SCAN+rVV10 by our DFT code, on one shifted k-point, with the ions' part from the harmonic modes at Γ. One soft mode can dominate that part in a cell.", "known_error": "These weren't checked against measurements, and defect levels in a quenched cell's gap can inflate them. In 99 chalcogenide cells the electronic constant was a median 6% above that of a method in VASP, and the static one 9%. In this cell, the program warned that the k-points may be too few for this response.", "electronic_dielectric_constant": 14.6, "static_dielectric_constant": 22.2, "mean_born_charges_e": {"As": 0.08, "Ge": 1.97, "Te": -1.34}}, "run_times": ["r²SCAN+rVV10 relaxation, perturbation theory with a field and Allen–Feldman sums in our DFT code (96 atoms): 1,017 s on 16 vCPUs (AMD EPYC)."]}